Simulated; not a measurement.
{"formula": "CsHf2Br9", "space_group": "P2/c", "property": "spin–orbit splittings at the band edges", "method": {"name": "r²SCAN with spin–orbit coupling", "program": "dft", "known_error": "In our tests on 11 semiconductors with no atom heavier than tellurium, r²SCAN's split-off energies were typically 5% under the measured ones (in Carrier and Wei, arXiv:cond-mat/0403409), while its gaps are usually too narrow, and its spin splittings have had only one test against measurement (Sakano et al., arXiv:1205.3005)."}, "notes": ["The bands, and so the gap, were made self-consistent with spin–orbit coupling, with no atom moved.", "The crystal has an inversion, which with time reversal keeps every level twofold, so no band's spins are split.", "Coordinates of k are in the reciprocal axes of the conventional cell.", "The remaining notes are on the crystal's structure and ground state.", "The gap of a halide in r²SCAN+rVV10 is typically 25 to 35% too narrow, by our tests."], "values": {"r²SCAN_gap_without_the_coupling_eV": 3.39, "r²SCAN_gap_with_the_coupling_eV": 3.34, "valence_top_at": "near k = (0, 0.37, 0)", "conduction_bottom_at": "zone-boundary point k = (0.5, 0, 0)", "valence_spin_splitting_meV": 0, "valence_spin_splitting_coefficient_α_eV_Å": 0, "conduction_spin_splitting_meV": 0, "conduction_spin_splitting_coefficient_α_eV_Å": 0}, "structure": {"cell": {"a": 9.946, "b": 6.662, "c": 12.976, "beta": 112.69}, "sites": [["Cs", "2e", 0, 0.0915, 0.25], ["Hf", "4g", 0.3244, 0.2477, 0.6314], ["Br", "2f", 0.5, 0.4505, 0.25], ["Br", "4g", 0.1058, 0.4015, 0.6535], ["Br", "4g", 0.2039, 0.0823, 0.0536], ["Br", "4g", 0.2961, 0.4075, 0.4506], ["Br", "4g", 0.4112, 0.0909, 0.8439]], "relaxed_in": "r²SCAN+rVV10", "starting_structure": "a calculated one from the Materials Project"}, "ground_state": {"method": "r²SCAN+rVV10", "program": "dft", "energy_above_hull_meV_per_atom": 0, "magnetic_order": "none"}, "notes_on_the_results": {"notes": ["Without the coupling, neither edge is a threefold level that lies clear of the other bands, so no split-off energy is given."]}, "run_times": {"this_property": ["r²SCAN single point (24 atoms, 12 k-points): 20 s on 4 vCPUs (AMD EPYC).", "r²SCAN single point (24 atoms, 50 k-points): 16 s on 16 vCPUs (AMD EPYC).", "r²SCAN single point with band energies, 3 runs (24 atoms, 12 k-points): from 16 s (bands at 9 k-points) to 21 s (bands at 43 k-points) on 16 vCPUs (AMD EPYC), summing to 55 s.", "r²SCAN+SOC single point with band energies (24 atoms, 12 k-points, with a search for the band edges over many further k-points): 60 s on 16 vCPUs (AMD EPYC).", "Together these used 36 vCPU-minutes."]}}